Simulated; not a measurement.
{"formula": "LiAlH4", "space_group": "I4_1/a", "property": "refractive index and optical absorption", "method": {"name": "r²SCAN+rVV10 by independent particles, moved to HSE06's gap, without excitons, local fields, phonons or spin–orbit coupling", "program": "dft", "known_error": "In our tests on 54 crystals with direct gaps over 1.2 eV, it missed the refractive index measured below the gap by 3% on average, while Abbe numbers were about a quarter too high, and absorption near the edge was often only half the measured."}, "notes": ["Coordinates of k are in the reciprocal axes of the conventional cell.", "The remaining notes are on the crystal's structure and ground state.", "The gap in r²SCAN+rVV10 is typically 20 to 30% too narrow, by our tests."], "structure": {"origin_choice": 2, "cell": {"a": 4.545, "c": 10.203}, "sites": [["Li", "4a", 0, 0.25, 0.125], ["Al", "4b", 0, 0.25, 0.625], ["H", "16f", 0.1745, 0.0036, 0.292]], "relaxed_in": "r²SCAN+rVV10", "starting_structure": "a calculated one from the Materials Project"}, "values": {"refractive_index_at_long_wavelengths": 1.91, "electronic_permittivity": 3.65, "refractive_index_at_589_nm": 1.96, "refractive_index_at_589_nm_by_polarisation": {"across c": 1.95, "along c": 1.99}, "birefringence_at_long_wavelengths": 0.041, "birefringence_at_589_nm": 0.046, "abbe_number": 26, "onset_of_direct_absorption_at_1_per_μm_eV": 5.48, "onset_above_band_gap_eV": 0.45, "onset_of_direct_absorption_at_10_per_μm_eV": 5.77, "direct_absorption_at_589_nm_per_μm": 0, "efficiency_of_an_ideal_solar_cell_0.5_μm_thick_by_direct_absorption_percent": 0.0}, "ground_state": {"method": "r²SCAN+rVV10", "program": "dft", "energy_above_hull_meV_per_atom": 35, "magnetic_order": "none"}, "notes_on_the_results": {"notes": ["Every transition is moved up by 0.56 eV, which makes the least direct gap 5.04 eV, as in HSE06. That is also its band gap.", "The transition across r²SCAN+rVV10's least direct gap, at a point near k = (0, 0, 0.25), is forbidden or nearly so: its Kane energy 2|p|²/m is under 0.01 eV. The first transition at that point whose mean Kane energy is 1 eV or more lies 1.34 eV higher.", "Direct absorption that is under 1 per μm, but can still matter in a thick piece, begins at the least direct gap of 5.04 eV.", "The polarisations' onsets lie close together: their spread, from where one reaches 1 per μm to where all do, is 0.03 eV.", "Up to 12 eV, the mean ε₂, smoothed, has a peak of 10 at 7.6 eV.", "The onsets share the error of HSE06's gap. In our tests on crystals other than halides to which it gave 4 to 6 eV, HSE06 missed 14 measured band gaps by 0.4 eV on average, nearly always too narrow, and 28 edges of absorption by as much, either way.", "The remaining notes are on the crystal's structure and ground state.", "The crystal's relaxation began in space group C2/c with 12 atoms in the primitive cell, and ended within 0.03 Å of the higher symmetry of space group I4_1/a.", "The crystal lies 35 meV per atom above another structure of this formula, one from our own calculations in space group P2_1/c."]}, "run_times": {"this_property": ["HSE06 single point with band energies (12 atoms, 45 k-points, bands at 8 k-points): 10 s on 16 vCPUs (AMD EPYC).", "r²SCAN+rVV10 single point with independent-particle optics, 2 runs (12 atoms, 144 k-points): 10 s (1 k-point for the optics, 19 empty bands) and 82 s (28 empty bands) on 4 vCPUs (AMD EPYC).", "Together these used 8.8 vCPU-minutes."]}}